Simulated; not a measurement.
{"formula": "Hf3CoRh2", "space_group": "P4/mmm", "property": "relaxed structure and formation energy", "method": {"name": "r²SCAN", "program": "dft", "known_error": "On magnetic metals in our tests, it missed measured formation enthalpies by 0.08 eV per atom and volumes by 2% on average. Its competing phases and elements may have used any of our builds. Put on one zero, their energies agreed within 0.13 meV per atom in nine of ten, but about one magnetic run in fifty ended in another state."}, "notes": ["A learned potential took the relaxation's first steps, and DFT finished it. No distortion of lower symmetry was looked for, except any that an order of spins or orbitals brings, so the crystal may be unstable against one.", "The values with spin–orbit coupling rest on a further run, with no atom moved and the spins started along c. All the others leave it out.", "The hull is built from a list of measured and predicted phases of these elements, in the same method. Most of those were relaxed by a learned potential and then loosely by DFT, which in a few left the potential's cell as it was.", "In our tests the cohesive energies of 22 transition metals missed by 0.4 eV per atom on average, and a compound carries its elements' errors in proportion.", "The states at the Fermi level are averaged over about 0.1 eV.", "A label such as Hf1 counts that element's sites, in the structure's order.", "The formation energy is relative to hcp Hf, ferromagnetic fcc Co (lower in r²SCAN than its usual form) and fcc Rh.", "Our list of phases has no other structure of this formula, so none was compared.", "r²SCAN puts the magnetic metals Cr, Fe and Co too low in energy beside many of their compounds, so one that has been made can seem unstable, most of all where that element is among its competing phases. In our tests, the formation energies of CoSb, Co₂P, Zr₂Co, HfCo₂, FeGe, FeSi and Cr₃Si lay about 0.1 to 0.2 eV per atom above measured ones, but those of Pt's alloys with Cr or Fe (CrPt₃, FePt, FePt₃ and Fe₃Pt) lay about as far below.", "r²SCAN can give a metal moments that are too large, or that the real one lacks, and can choose the wrong order."], "values": {"formation_energy_eV_per_atom": -0.732, "energy_above_hull_meV_per_atom": 36, "cohesive_energy_eV_per_atom": 6.51, "band_gap_eV": 0.0, "states_at_fermi_level_per_eV_per_atom": 0.6, "unenhanced_sommerfeld_coefficient_mJ_per_K2_per_mol_of_atoms": 1.41, "density_g_per_cm3": 13.16, "volume_Å3_per_atom": 16.83, "magnetic_order": "antiferromagnetic", "kind_of_order_is_decided_in_this_method": true, "net_moment_μB_per_formula_unit": 0.0, "formation_energy_with_spin_orbit_eV_per_atom": -0.74, "band_gap_with_spin_orbit_eV": 0.0, "states_at_fermi_level_with_spin_orbit_per_eV_per_atom": 0.61, "dimensions_of_bonding": 3, "is_polar": false, "nearest_neighbours_Å": {"Hf–Co": 2.77, "Hf–Rh": 2.79}, "neighbours": {"Hf1": "8 Rh at 2.79 Å and 6 Hf (4 at 3.24 and 2 at 3.25 Å)", "Hf2": "4 Co at 2.77 Å, 4 Rh at 2.83 Å and 6 Hf (1 at 3.11, 4 at 3.24 and 1 at 3.25 Å)", "Co": "8 Hf at 2.77 Å, 2 Rh at 3.21 Å and 4 Co at 3.24 Å", "Rh": "8 Hf (4 at 2.79 and 4 at 2.83 Å), 5 Rh (1 at 3.19 and 4 at 3.24 Å) and 1 Co at 3.21 Å"}, "lowest_mixture_of_other_formulas": [{"formula": "HfRh", "space_group": "Cmcm", "share_of_atoms": 0.667, "formation_energy_eV_per_atom": -0.946, "structure_is_by_analogy": true}, {"formula": "HfCo", "space_group": "Pm-3m", "share_of_atoms": 0.333, "formation_energy_eV_per_atom": -0.412, "structure_is_from": "the Materials Project"}], "energy_above_that_mixture_meV_per_atom": 36}, "structure": {"cell": {"a": 3.24, "c": 9.619}, "sites": [["Hf", "1a", 0, 0, 0], ["Hf", "2g", 0, 0, 0.3383], ["Co", "1d", 0.5, 0.5, 0.5], ["Rh", "2h", 0.5, 0.5, 0.1659]], "relaxed_in": "r²SCAN", "before_relaxation": {"source": "a calculated one from the Alexandria database", "space_group": "P4/mmm", "cell": {"a": 3.235, "c": 9.689}, "sites": [["Hf", "1a", 0, 0, 0], ["Hf", "2g", 0, 0, 0.3411], ["Co", "1d", 0.5, 0.5, 0.5], ["Rh", "2h", 0.5, 0.5, 0.1677]]}}, "run_times": {"relaxation_and_ground_state": ["The learned potential PET-OMat, first guess at the structure, which DFT may not use (6 atoms): 13 s on 4 vCPUs (AMD EPYC).", "r²SCAN single point, 12 runs: from 9 s (6 atoms, 432 k-points, light settings) to 37 s (12 atoms, 242 k-points, spin-polarised, light settings) on 4 vCPUs (AMD EPYC), summing to 4.1 min.", "r²SCAN single point, 6 runs (spin-polarised): from 15 s (12 atoms, 216 k-points, light settings) to 47 s (24 atoms, 128 k-points, light settings) on 16 vCPUs (AMD EPYC), summing to 3.0 min.", "r²SCAN relaxation, 6 runs (spin-polarised): from 12 s (6 atoms, 384 k-points, 4 steps) to 28 s (12 atoms, 243 k-points, 5 steps) on 16 vCPUs (AMD EPYC), summing to 2.1 min.", "r²SCAN single point with band energies (12 atoms, 484 k-points, bands at 126 k-points, spin-polarised): 45 s on 16 vCPUs (AMD EPYC).", "r²SCAN single point with density of states (12 atoms, 98 k-points, 784-point k-mesh for the density of states, spin-polarised): 19 s on 16 vCPUs (AMD EPYC).", "r²SCAN+SOC single point with density of states (12 atoms, 98 k-points, 784-point k-mesh for the density of states): 1.7 min on 16 vCPUs (Intel Xeon).", "Together these used 2.4 vCPU-hours."]}}